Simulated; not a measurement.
{"formula": "Sc3SnTe2", "space_group": "C2/m", "property": "relaxed structure and formation energy", "method": {"name": "r²SCAN+rVV10", "program": "dft"}, "notes": ["A learned potential took the relaxation's first steps, and DFT finished it. No distortion of lower symmetry was looked for, except any that an order of spins or orbitals brings, so the crystal may be unstable against one.", "The values with spin–orbit coupling rest on a further run, with no atom moved. All the others leave it out.", "The hull is built from a list of measured and predicted phases of these elements, in the same method. Most of those were relaxed by a learned potential and then loosely by DFT, which in a few left the potential's cell as it was.", "In our tests the cohesive energies of 22 transition metals missed by 0.4 eV per atom on average, and a compound carries its elements' errors in proportion.", "The states at the Fermi level are averaged over about 0.1 eV.", "A label such as Sc1 counts that element's sites, in the structure's order.", "The formation energy is relative to hcp Sc (ferromagnetic in r²SCAN+rVV10, unlike the real metal; the moments lower that metal by about 40 meV per Sc atom), grey Sn and trigonal Te.", "Our list of phases has no other structure of this formula, so none was compared."], "structure": {"cell": {"a": 7.186, "b": 12.451, "c": 7.206, "beta": 109.43}, "sites": [["Sc", "4i", 0.2636, 0, 0.7626], ["Sc", "8j", 0.2487, 0.3289, 0.7604], ["Sn", "4g", 0, 0.3326, 0], ["Te", "2a", 0, 0, 0], ["Te", "2d", 0, 0.5, 0.5], ["Te", "4h", 0, 0.1639, 0.5]], "relaxed_in": "r²SCAN+rVV10", "before_relaxation": {"source": "a calculated one from the Alexandria database", "space_group": "C2/m", "cell": {"a": 7.215, "b": 12.514, "c": 7.234, "beta": 109.39}, "sites": [["Sc", "4i", 0.2628, 0, 0.7617], ["Sc", "8j", 0.2487, 0.3293, 0.7592], ["Sn", "4g", 0, 0.3325, 0], ["Te", "2a", 0, 0, 0], ["Te", "2d", 0, 0.5, 0.5], ["Te", "4h", 0, 0.1639, 0.5]]}}, "values": {"formation_energy_eV_per_atom": -1.155, "energy_above_hull_meV_per_atom": 27, "cohesive_energy_eV_per_atom": 4.67, "band_gap_eV": 0.0, "states_at_fermi_level_per_eV_per_atom": 0.38, "unenhanced_sommerfeld_coefficient_mJ_per_K2_per_mol_of_atoms": 0.89, "density_g_per_cm3": 5.56, "volume_Å3_per_atom": 25.33, "magnetic_order": "none", "formation_energy_with_spin_orbit_eV_per_atom": -1.15, "band_gap_with_spin_orbit_eV": 0.0, "states_at_fermi_level_with_spin_orbit_per_eV_per_atom": 0.38, "dimensions_of_bonding": 3, "is_polar": false, "nearest_neighbours_Å": {"Sc–Sn": 2.87, "Sc–Te": 2.93}, "neighbours": {"Sc1": "2 Sn at 2.87 Å and 4 Te (1 at 2.93, 1 at 2.94 and 2 at 2.99 Å)", "Sc2": "2 Sn at 2.87 Å and 4 Te (2 at 2.95, 1 at 3.00 and 1 at 3.01 Å)", "Sn": "6 Sc at 2.87 Å [octahedron]", "Te1": "6 Sc (2 at 2.94 and 4 at 2.95 Å) [TeSc₆ octahedron]", "Te2": "6 Sc (2 at 2.93 and 4 at 3.00 Å) [TeSc₆ octahedron]", "Te3": "6 Sc (2 at 2.95, 2 at 2.99 and 2 at 3.01 Å) [TeSc₆ octahedron, angles 87 to 94°]"}, "shortest_distances_of_other_pairs_Å": {"Sc–Sc": 3.94}, "lowest_mixture_of_other_formulas": [{"formula": "Sc5Te6", "space_group": "P-3m1", "share_of_atoms": 0.611, "formation_energy_eV_per_atom": -1.443, "structure_is_by_analogy": true}, {"formula": "Sc6Sn5", "space_group": "Ibam", "share_of_atoms": 0.262, "formation_energy_eV_per_atom": -0.765, "structure_is_from": "the Materials Project"}, {"formula": "Sc5Sn3", "space_group": "P6_3/mcm", "share_of_atoms": 0.127, "formation_energy_eV_per_atom": -0.783, "structure_is_from": "the Materials Project"}], "energy_above_that_mixture_meV_per_atom": 27}, "notes_on_the_results": {"notes": ["Through its 4 Te, each Sc shares edges with 5 Sc, and corners with 10 Sc (Sc–Te–Sc 87 to 180°). That count leaves out Sn.", "The relaxed crystal is itself among the listed phases, one from Alexandria.", "No lower state came from starting with parallel spins."], "on_the_method": {"known_error": "On compounds with a large volume per atom in our tests, it missed measured formation enthalpies by 0.06 eV per atom and volumes by 1.7% on average. Its competing phases and elements may have used any of our builds. Put on one zero, their energies agreed within 0.13 meV per atom in nine of ten, but about one magnetic run in fifty ended in another state."}}, "run_times": {"relaxation_and_ground_state": ["The learned potential PET-MAD, first guess at the structure, which DFT may not use (12 atoms): 11 s on 4 vCPUs (AMD EPYC).", "r²SCAN+rVV10 single point (12 atoms, 32 k-points, spin-polarised): 24 s on 4 vCPUs (AMD EPYC).", "r²SCAN+rVV10 single point, 4 runs (12 atoms): from 10 s (5×5×5 k-mesh, light settings) to 19 s (288 k-points) on 16 vCPUs (AMD EPYC), summing to 52 s.", "r²SCAN+rVV10 relaxation (12 atoms, 5×5×5 k-mesh, 5 steps): 14 s on 16 vCPUs (AMD EPYC).", "r²SCAN+rVV10 single point with band energies (12 atoms, 180 k-points, bands at 241 k-points): 20 s on 16 vCPUs (AMD EPYC).", "r²SCAN+rVV10 single point with density of states (12 atoms, 4×4×4 k-mesh, 8×8×8 k-mesh for the density of states): 13 s on 16 vCPUs (AMD EPYC).", "r²SCAN+rVV10+SOC single point with density of states (12 atoms, 4×4×4 k-mesh, 8×8×8 k-mesh for the density of states): 52 s on 16 vCPUs (AMD EPYC).", "Together these used 43 vCPU-minutes."]}}